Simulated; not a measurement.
{"material": "P6₃/mmc Ru₂B₃(10-12) on P4/mmm MnAl(001)", "family": "joints between two conductors", "design": {"substrate": "MnAl", "film": "Ru2B3", "fit": 1}, "method": "Our DFT code. r²SCAN+rVV10 with PAW at 480 eV and a dipole correction, on two stoichiometric slabs that meet at one interface, in vacuum. Each slab is about 12 Å thick. The learned potential PET-MAD, with D3, thins the strained film, relaxes each slab's far face, and searches the placings of a few stored endings. It moves a magnetic metal, and some other magnets, only as a whole, and those thin as a usual metal does. For up to three pairs of endings, DFT then relaxes up to 6 Å on each side of the interface, with the rest of the film rigid, and the same atoms of each slab alone. The values are those of the pair with the highest work of separation less the cost of its two cuts, which is the potential's less what the bare slabs gain in DFT. The crystals were relaxed once beforehand in VASP's r²SCAN+rVV10, and PET-MAD ranked their faces.", "check_against_measurements": {"summary": "The works were compared with published values for 30 pairs. The 6 pairs of solid elements, whose values rest on estimated surface energies, were 0.27 J/m² off (root mean square), but the 24 of a metal on a carbide, nitride or boride, mostly measured as liquid drops and then raised by 28% (the median by which the solid metals' calculated surface energies exceed their liquids' measured surface tensions), were 1.3 J/m² too high on average, and their differences hardly beat predicting none (1.15 against 1.26 J/m²). The work functions of 41 faces, nearly all of elements, were 0.31 eV off, and 0.11 eV too low on average. Works between other compounds, and the distance, are unchecked. About a fifth of the library was added after this comparison: most of its magnets, ordered alloys and semimetals, every crystal of over 24 atoms, and those with Pr, Nd or a noble gas.", "properties": {"work of separation": {"bar": "missed, with an error in a change of 1.18 J/m², against a bar of 0.45 and 1.44 for predicting no change", "least_change_taken_as_resolved": "1.45 J/m²"}, "contact potential": {"bar": "missed, with an error in a change of 0.41 eV, against a bar of 0.30 and 0.82 for predicting no change", "least_change_taken_as_resolved": "0.45 eV"}}}, "no_result": "The electrons did not reach self-consistency.", "run_times": ["structure search with the learned potential PET-MAD and D3 (90 atoms): 316 s on 16 vCPUs (AMD EPYC).", "r²SCAN+rVV10 relaxation of a slab in our DFT code, with no result: 4,703 s on 16 vCPUs (AMD EPYC).", "r²SCAN+rVV10 relaxation of a slab in our DFT code, 8 runs (40 to 90 atoms): 34 to 1,676 s each on 16 vCPUs (AMD EPYC, Intel Xeon).", "r²SCAN+rVV10 single point of a slab in our DFT code, 6 runs (40 to 90 atoms): 10 to 310 s each on 16 vCPUs (AMD EPYC, Intel Xeon)."]}